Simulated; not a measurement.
{"formula": "V2CoIr", "space_group": "P4/mmm", "property": "relaxed structure and formation energy", "method": {"name": "r²SCAN", "program": "dft", "known_error": "On magnetic metals in our tests, it missed measured formation enthalpies by 0.08 eV per atom and volumes by 2% on average. Its competing phases and elements may have used any of our builds. Put on one zero, their energies agreed within 0.13 meV per atom in nine of ten, but about one magnetic run in fifty ended in another state."}, "notes": ["A learned potential took the relaxation's first steps, and DFT finished it. No distortion of lower symmetry was looked for, except any that an order of spins or orbitals brings, so the crystal may be unstable against one.", "The values with spin–orbit coupling rest on a further run, with no atom moved and the spins started along c. All the others leave it out.", "The hull is built from a list of measured and predicted phases of these elements, in the same method. Most of those were relaxed by a learned potential and then loosely by DFT, which in a few left the potential's cell as it was.", "In our tests the cohesive energies of 22 transition metals missed by 0.4 eV per atom on average, and a compound carries its elements' errors in proportion.", "The states at the Fermi level are averaged over about 0.1 eV.", "The formation energy is relative to bcc V, ferromagnetic fcc Co (lower in r²SCAN than its usual form) and fcc Ir.", "Our list of phases has no other structure of this formula, so none was compared.", "r²SCAN puts the magnetic metals Cr, Fe and Co too low in energy beside many of their compounds, so one that has been made can seem unstable, most of all where that element is among its competing phases. In our tests, the formation energies of CoSb, Co₂P, Zr₂Co, HfCo₂, FeGe, FeSi and Cr₃Si lay about 0.1 to 0.2 eV per atom above measured ones, but those of Pt's alloys with Cr or Fe (CrPt₃, FePt, FePt₃ and Fe₃Pt) lay about as far below.", "r²SCAN can give a metal moments that are too large, or that the real one lacks, and can choose the wrong order."], "structure": {"cell": {"a": 3.775, "c": 3.563}, "sites": [["V", "2e", 0, 0.5, 0.5], ["Co", "1a", 0, 0, 0], ["Ir", "1c", 0.5, 0.5, 0]], "relaxed_in": "r²SCAN", "before_relaxation": {"source": "a calculated one from the Alexandria database", "space_group": "P4/mmm", "cell": {"a": 3.765, "c": 3.636}, "sites": [["V", "2e", 0, 0.5, 0.5], ["Co", "1a", 0, 0, 0], ["Ir", "1c", 0.5, 0.5, 0]]}}, "values": {"formation_energy_eV_per_atom": -0.314, "energy_above_hull_meV_per_atom": 119, "cohesive_energy_eV_per_atom": 5.61, "band_gap_eV": 0.0, "states_at_fermi_level_per_eV_per_atom": 1.01, "unenhanced_sommerfeld_coefficient_mJ_per_K2_per_mol_of_atoms": 2.39, "density_g_per_cm3": 11.55, "volume_Å3_per_atom": 12.69, "magnetic_order": "antiferromagnetic", "kind_of_order_is_decided_in_this_method": true, "net_moment_μB_per_formula_unit": 0.0, "formation_energy_with_spin_orbit_eV_per_atom": -0.317, "band_gap_with_spin_orbit_eV": 0.0, "states_at_fermi_level_with_spin_orbit_per_eV_per_atom": 1.03, "dimensions_of_bonding": 3, "is_polar": false, "nearest_neighbours_Å": {"V–Co": 2.6, "V–Ir": 2.6}, "neighbours": {"V": "4 Co at 2.60 Å, 4 Ir at 2.60 Å and 4 V at 2.67 Å [cuboctahedron]", "Co": "8 V at 2.60 Å and 4 Ir at 2.67 Å [cuboctahedron]", "Ir": "8 V at 2.60 Å and 4 Co at 2.67 Å [cuboctahedron]"}, "shortest_distances_of_other_pairs_Å": {"Co–Co": 3.56, "Ir–Ir": 3.56}, "lowest_mixture_of_other_formulas": [{"formula": "V3Ir", "space_group": "Pm-3n", "share_of_atoms": 0.5, "formation_energy_eV_per_atom": -0.563, "structure_is_from": "the Materials Project"}, {"formula": "VIr", "space_group": "Cmmm", "share_of_atoms": 0.25, "formation_energy_eV_per_atom": -0.605, "structure_is_from": "the Materials Project"}, {"formula": "Co", "share_of_atoms": 0.25}], "energy_above_that_mixture_meV_per_atom": 119}, "run_times": {"relaxation_and_ground_state": ["The learned potential PET-OMat, first guess at the structure, which DFT may not use (4 atoms): 7 s on 4 vCPUs (Intel Xeon).", "r²SCAN single point, 11 runs: from 6 s (4 atoms, 180 k-points, spin-polarised) to 54 s (8 atoms, 400 k-points, spin-polarised, light settings) on 4 vCPUs, summing to 3.1 min.", "r²SCAN single point, 2 runs (8 atoms, spin-polarised): 7 s (432 k-points, light settings) and 17 s (2,028 k-points) on 16 vCPUs (AMD EPYC).", "r²SCAN relaxation, 3 runs (4 atoms, 686 k-points): from 10 s (6 steps) to 33 s (spin-polarised, 5 steps) on 4 vCPUs, summing to 71 s.", "r²SCAN relaxation, 3 runs (spin-polarised): from 9 s (8 atoms, 384 k-points, 6 steps) to 31 s (4 atoms, 4,056 k-points, 10 steps) on 16 vCPUs (AMD EPYC), summing to 63 s.", "r²SCAN single point with band energies (8 atoms, 2,028 k-points, bands at 205 k-points, spin-polarised): 21 s on 16 vCPUs (AMD EPYC).", "r²SCAN single point with density of states (8 atoms, 216 k-points, 1,728-point k-mesh for the density of states, spin-polarised): 11 s on 16 vCPUs (AMD EPYC).", "r²SCAN+SOC single point with density of states (8 atoms, 216 k-points, 1,728-point k-mesh for the density of states): 23 s on 16 vCPUs (AMD EPYC).", "Together these used 56 vCPU-minutes."]}}